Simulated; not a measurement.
{"formula": "La2SnO2S3", "space_group": "Pnma", "property": "Seebeck coefficient against doping and temperature", "of": {"carriers": "electrons"}, "method": {"name": "Boltzmann equation at a constant relaxation time, on r²SCAN's bands with spin–orbit coupling", "program": "The DFT code and BoltzTraP2 26.3.1", "known_error": "In our only tests with gaps over 1 eV in r²SCAN, on three oxides and TiCoSb, whose gaps reach 2.2 eV, it fell short of all 14 measured coefficients, typically by a third. Our checks add no k-points between the lines that a note describes, so a value can occasionally be off by several times what they show, above all where many bands cross near an edge, as in a supercell."}, "notes": ["Each mass is that of one parabolic band with as many electrons and the same conductivity or Seebeck coefficient.", "The values without an axis are for grains of all orientations side by side.", "While one sign of carrier conducts, the coefficient depends on how the relaxation time changes with energy, and not on its length. The second set of values has scattering in proportion to the density of states, which in doped crystals missed measurements by more, nearly always falling short, and sometimes had the wrong sign.", "Doping only moves the Fermi level in the static crystal's bands, which is crude at 10²¹ per cm³. Phonon drag and polarons are left out, and whether the crystal can be so doped or so heated isn't calculated.", "The remaining notes are on the crystal's structure and ground state.", "The gap in r²SCAN is typically 20 to 30% too narrow, by our tests."], "values": {"net_doping_per_cm3": [1e+18, 1e+19, 1e+20, 1e+21], "seebeck_coefficient_microvolt_per_K": {"300 K": [-422, -231, -81, -48], "600 K": [-526, -331, -158, -92], "900 K": [-612, -415, -234, -122]}, "seebeck_coefficient_with_scattering_by_density_of_states_microvolt_per_K": {"300 K": [-365, -176, -31, 33], "600 K": [-454, -258, -78, 26], "900 K": [-518, -321, -132, 2]}, "seebeck_coefficient_by_axis_microvolt_per_K": {"a": {"300 K": [-425, -234, -86, -55], "600 K": [-536, -341, -171, -103], "900 K": [-628, -432, -251, -133]}, "b": {"300 K": [-416, -225, null, null], "600 K": [-501, -304, null, null], "900 K": [null, null, null, null]}, "c": {"300 K": [-426, -235, -89, -64], "600 K": [-542, -348, -179, -111], "900 K": [-639, -442, -261, -140]}}, "conductivity_over_relaxation_time_1e18_per_ohm_m_s": {"300 K": [0.043, 0.42, 3.4, 12], "600 K": [0.033, 0.32, 2.7, 13], "900 K": [0.023, 0.23, 2.0, 12]}, "conductivity_over_relaxation_time_by_axis_1e18_per_ohm_m_s": {"a": {"300 K": [0.043, 0.42, 3.5, 16], "600 K": [0.034, 0.33, 2.9, 16], "900 K": [0.025, 0.25, 2.3, 16]}, "b": {"300 K": [0.049, 0.47, 3.5, null], "600 K": [0.033, 0.32, null, null], "900 K": [null, null, null, null]}, "c": {"300 K": [0.038, 0.37, 3.2, 17], "600 K": [0.031, 0.3, 2.7, 17], "900 K": [0.024, 0.24, 2.2, 16]}}, "fermi_level_above_the_conduction_band_bottom_eV": {"300 K": [-0.06, 0.0, 0.11, 0.31], "600 K": [-0.19, -0.07, 0.08, 0.29], "900 K": [-0.36, -0.18, 0.01, 0.26]}, "conductivity_mass_in_electron_masses": {"300 K": [0.65, 0.67, 0.84, 2.3], "600 K": [0.87, 0.88, 1.1, 2.2], "900 K": [1.2, 1.2, 1.4, 2.3]}, "seebeck_mass_in_electron_masses": {"300 K": [0.57, 0.58, 0.61, 1.6], "600 K": [0.65, 0.65, 0.71, 1.6], "900 K": [0.83, 0.84, 0.92, 1.5]}, "highest_power_factor_over_relaxation_time_1e10_W_per_m_K2_s": {"300 K": 2.9, "600 K": 11, "900 K": 18}, "doping_at_that_power_factor_per_cm3": {"300 K": 1e+21, "600 K": 1e+21, "900 K": 1e+21}, "seebeck_coefficient_at_that_power_factor_microvolt_per_K": {"300 K": -48, "600 K": -92, "900 K": -122}, "with_a_coefficient_of_at_least_100_microvolt_per_K": {"highest_power_factor_over_relaxation_time_1e10_W_per_m_K2_s": {"300 K": 2.7, "600 K": 7.0}, "doping_at_that_power_factor_per_cm3": {"300 K": 3e+19, "600 K": 4e+20}, "seebeck_coefficient_at_that_power_factor_microvolt_per_K": {"300 K": -141, "600 K": -100}}, "gap_of_these_bands_eV": 2.1}, "structure": {"cell": {"a": 5.895, "b": 19.171, "c": 5.882}, "sites": [["La", "8d", 0.2479, 0.063, 0.0019], ["Sn", "4c", 0.3462, 0.25, 0.4294], ["O", "8d", 0.0007, 0.0004, 0.7487], ["S", "4c", 0.2573, 0.25, 0.0186], ["S", "8d", 0.2437, 0.1339, 0.5128]], "relaxed_in": "r²SCAN", "starting_structure": "a calculated one from the Materials Project"}, "ground_state": {"method": "r²SCAN", "program": "dft", "energy_above_hull_meV_per_atom": 0, "magnetic_order": "none"}, "notes_on_the_results": {"notes": ["The bands have a gap of 2.10 eV, against a gap of 2.14 eV without spin–orbit coupling. r²SCAN puts empty f bands too low and filled ones too high, so these results would be unreliable if the narrow f bands of La lay near a band edge, which this calculation doesn't tell.", "The sums count the calculated bands' states within 1.2 eV of the band edges, with BoltzTraP2's limit on the Fermi function's argument (fd._FD_XMAX) set to 60. For the second set, our script finds the mean squared velocity at each energy in bins of 0.005 meV, on up to eight randomly shifted k-meshes.", "BoltzTraP2 interpolated the bands from 261 k-points that symmetry leaves distinct, and misses further points near the edges by about 2 meV. The crystal's lattice planes lie up to 19.2 Å apart, so each k-point near a band edge was put on a line of 16 across the zone, at right angles to those planes. As a check, the sums were repeated with lines of half as many, and with a Fourier series that is smoother from one line to the next, each time with other random shifts. That changes the given tables of Seebeck coefficients and conductivities by 5% or less, with a coefficient's size taken as at least 86 μV/K and at most 500. Any that it changes by over 5%, or doesn't give, is null, as is an axis's coefficient wherever its conductivity is. So is any mass or power factor that rests on one, or itself changes by over 10%, or whose best doping isn't settled.", "The highest power factor is sought among the dopings of 10¹⁷ to 10²¹ per cm³ that give the coefficient the carriers' own sign, and leave the Fermi level within 0.5 eV of the gap. At 300, 600 and 900 K it is still rising at one of those limits. At 300 and 600 K its coefficient is under 100 μV/K in size, so the carriers' own conduction of heat would leave a poor thermoelectric."]}, "run_times": {"this_property": ["r²SCAN+SOC single point with band energies, 3 runs (32 atoms, 16 k-points): from 39 s (bands at 8 k-points) to 70 s (bands at 24 k-points) on 16 vCPUs (AMD EPYC), summing to 3.0 min.", "r²SCAN+SOC single point with band energies, 2 runs (32 atoms, 16 k-points, bands at 109 k-points): 4.9 to 5.2 min each on 16 vCPUs (Intel Xeon).", "BoltzTraP2, band interpolation and Boltzmann transport, 3 runs (32 atoms, 22 bands): from 11 s (144 irreducible k-points) to 36 s (261 irreducible k-points) on 4 vCPUs (AMD EPYC), summing to 71 s.", "Together these used 3.5 vCPU-hours."]}}